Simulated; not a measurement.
{"formula": "Ag2MnCl6", "space_group": "R-3", "property": "orbital make-up of the electronic states", "method": {"name": "r²SCAN+U+rVV10 (U = 1.7 eV on Mn), with Löwdin's projections of the states", "program": "our DFT code", "known_error": "In our tests on eleven compounds of Cr to Ni, VASP's U, which acts on other orbitals than our DFT code's, gave the d states 1 to 9 points more of the valence edge, in one made the lowest empty state another band's, and moved the d states' centre up by up to 0.4 eV and the anion's p down by up to 0.6 in the five where those were compared, while another choice of orbitals often changes a share by 10 to 60% of itself."}, "notes": ["Our DFT code projects the states on free atoms' orbitals, made orthogonal by Löwdin's method, and our own script averages over energy, so counts and shares are approximate.", "A shell's centre is the mean energy of the middle 80% of its filled states, over all its element's atoms, and its marks are the means around their 10% and 90% points. Its count includes its share of the bonds, so a formally empty shell has one too.", "Energies are from the valence-band top, and states are counted down to −12 eV, or −17 for Cl 3p. A shell may have gaps between its marks, so its centre is a mean and needn't be a level. Weight in a distant band can pull a mark far out, and the centre too.", "The U lowers the filled states of the shell that it acts on and raises the empty ones, so these figures depend on its size.", "The shares of the highest filled and the lowest empty state are means over any states that are degenerate with them. Those within 0.3 eV can differ, since a flatter band nearby can outweigh that state.", "The rest of the states lies in shells that aren't named, such as most elements' outer s, or in no orbital, as between the atoms. Most metals' empty p shells aren't projected on, so their neighbours' counts and shares take in part of that weight.", "The remaining notes are on the crystal's structure and ground state.", "In our tests on five chlorides and bromides, the gap in r²SCAN with a U was up to 1.5 eV too narrow.", "r²SCAN+U+rVV10 can choose the wrong magnetic order, or give one to a crystal that really has none."], "caution": "The crystal's structure or ground state is in some doubt; see the notes after the results.", "values": {"filled_shells": {"Ag 4d": {"electrons_per_atom": 9.9, "centre_eV": -1.63, "lower_mark_eV": -3.3, "upper_mark_eV": -0.4}, "Mn 3d": {"electrons_per_atom": 5.1, "centre_eV": -4.39, "lower_mark_eV": -5.3, "upper_mark_eV": -2.2}, "Cl 3p": {"electrons_per_atom": 5.4, "centre_eV": -2.54, "lower_mark_eV": -4.6, "upper_mark_eV": -0.5}}, "shares_within_0.3_eV_of_the_valence_band_top_percent": {"Cl 3p": 57, "Ag 4d": 41, "Mn 3d": 1, "the rest": 1}, "shares_within_0.3_eV_of_the_conduction_band_bottom_percent": {"Cl 3p": 59, "Mn 3d": 32, "Ag 4d": 6, "the rest": 3}, "shares_of_the_highest_filled_state_percent": {"Cl 3p": 65, "Ag 4d": 33, "Mn 3d": 1, "the rest": 1}, "shares_of_the_lowest_empty_state_percent": {"Cl 3p": 56, "Mn 3d": 34, "Ag 4d": 7, "the rest": 3}, "other_spins_edge_below_the_valence_band_top_eV": 0.01, "other_spins_edge_above_the_conduction_band_bottom_eV": 1.94, "top_and_bottom_have_opposite_spins": false}, "structure": {"cell": {"a": 6.421, "c": 16.416}, "sites": [["Ag", "6c", 0, 0, 0.2375], ["Mn", "3a", 0, 0, 0], ["Cl", "18f", 0.0506, 0.315, 0.0809]], "relaxed_in": "r²SCAN+U+rVV10 (U = 1.7 eV on Mn)", "starting_structure": "a guess, made by putting other elements into another crystal's structure, and relaxing or resizing it with learned potentials"}, "ground_state": {"method": "r²SCAN+U+rVV10", "program": "our DFT code", "energy_above_hull_meV_per_atom": 47, "magnetic_order": "ferromagnetic"}, "notes_on_the_results": {"notes": ["The remaining notes are on the crystal's structure and ground state.", "The crystal's relaxation moved far from the starting structure.", "The electrons with a U may settle in several states, and this is the lowest that a search found in this cell."]}, "run_times": {"this_property": ["Our DFT code, r²SCAN+U+rVV10 single point with density of states (9 atoms, 6×6×6 k-mesh, 11×11×11 k-mesh for the density of states, spin-polarised): 32 s on 16 vCPUs (AMD EPYC)."]}}